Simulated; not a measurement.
{"formula": "Ag8AuZn2", "space_group": "C2/m", "property": "Mössbauer parameters", "of": {"nucleus": "197Au"}, "method": {"name": "r²SCAN", "program": "dft", "known_error": "Those of linear gold(I) were 11 to 38% too small, and those of square-planar gold(III) up to 1.9 mm/s off, most of all where the measured one is near zero."}, "notes": ["Spin–orbit coupling is left out, which can move the gradients at and beside Au. In our tests it moved some heavy elements' by next to nothing, and Bi's in Bi₂Se₃ by over half."], "structure": {"cell": {"a": 14.647, "b": 4.031, "c": 6.474, "beta": 105.76}, "sites": [["Ag", "4i", 0.0906, 0, 0.4492], ["Ag", "4i", 0.1832, 0, 0.9099], ["Ag", "4i", 0.2716, 0, 0.3655], ["Ag", "4i", 0.4539, 0, 0.269], ["Au", "2a", 0, 0, 0], ["Zn", "4i", 0.3642, 0, 0.8208]], "relaxed_in": "r²SCAN", "starting_structure": "a calculated one from the Alexandria database"}, "values": {"sites": {"Au": {"isomer_shift_mm_per_s": null, "quadrupole_splitting_mm_per_s": -0.77, "Vzz_1e21_V_per_m2": -7.21, "asymmetry": 0.26, "Vzz_axis": "at 42° to its shortest bond (to Ag)"}}}, "ground_state": {"method": "r²SCAN", "program": "dft", "energy_above_hull_meV_per_atom": 21, "magnetic_order": "none"}, "notes_on_the_results": {"notes": ["The parameters are for atoms at rest. Velocities are for the γ ray of 77.3 keV. The splitting has the sign of eQVzz, for the ground level's tabulated quadrupole moment Q of +547 mb (Stone, IAEA, INDC(NDS)-0833, 2021).", "At Au the isomer shift comes out as +1.93 mm/s.", "By Löwdin's projections in the DFT code, Au's d orbitals hold 9.80 electrons, and dxy + dx²−y² − (dxz + dyz)/2 − dz² is −0.01, with z along the axis of Vzz. These counts move charge from anions to cations, so they compare only between sites with like neighbours, and to about 0.03 electron. A positive imbalance makes Vzz more positive, but uneven p orbitals, which aren't counted, often outweigh it.", "The isomer shift is against a source in Pt, from the density at the nucleus by a straight line that is fitted to the measured shifts of 12 sites. It misses those by nearly a fifth of their range, so the shift isn't given as a value."]}, "run_times": {"this_property": ["r²SCAN single point with electric field gradients (11 atoms, 1,152 k-points): 27 s on 16 vCPUs (Intel Xeon).", "r²SCAN single point with electric field gradients on a coarser k-mesh as a check (11 atoms, 540 k-points): 1.9 min on 4 vCPUs (Intel Xeon).", "r²SCAN single point (11 atoms, 540 k-points): 26 s on 16 vCPUs (AMD EPYC).", "Together these used 22 vCPU-minutes."]}}